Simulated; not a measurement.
{"molecule": "ZrCpH3", "what": "How (cyclopentadienyl)trihydridozirconium ionises, takes up an electron and breaks into ions, in the gas", "formula": "C5H8Zr", "ligands": {"Cp": "cyclopentadienyl"}, "about": "Each species is calculated as one molecule in vacuum, in its lowest form found. Molecules are chosen to fill series, and some have never been made.", "series": ["The ions of MCpH3, in the gas", "The ions of ZrH3X, in the gas", "The ions of ZrCpX3, in the gas", "The ions of ZrCpHₙ, in the gas", "Ions by the loss of Cp from MCpH3, in the gas", "Ions by the loss of X from ZrH3X, in the gas", "Ions by the loss of Cp from ZrCpX3, in the gas", "Ions by the loss of Cp from ZrCpHₙ, in the gas", "Ions by the loss of H from MCpH3, in the gas", "Ions by the loss of H from ZrH3X, in the gas", "Ions by the loss of X from ZrCpX3, in the gas", "Ions by the loss of H from ZrCpHₙ, in the gas"], "method": {"program": "PySCF 2.15.1, with density fitting. Our own code converges most of its orbitals, by direct minimisation, moves the atoms, and does some of its sums in a faster order.", "structures": "Relaxed in ωB97X-D3(BJ) and def2-TZVP (def2-SVP on C and H past 12 atoms), with core potentials beyond Kr, and with diffuse s and p functions for an anion. Differences of its forces gave the harmonic vibrations. Hirshfeld's charges and spins rest on spherical, spin-restricted Hartree–Fock atoms in their ground configurations, with fractional fillings.", "search": "A neutral's shapes, conformers and spins were searched with the learned potential OrbMol-v2, and then with DFT. Each ion was relaxed in its likely spins, first in def2-SVP, from the neutral's structure, from forms that the potential proposed and, with up to 8 atoms, from stretched and bent ones. It's the lowest form that any start reached, even if its bonds changed. Other isomers weren't searched for, and may lie lower.", "energies": "Differences of single points on those structures, with all electrons and scalar relativity (X2C), in x2c-TZVPPall with diffuse s, p and d functions (on H, x2c-TZVPall with a diffuse s). Each electronic state is the lowest found in ωB97X-D3(BJ), and the other methods start from it. Open shells are unrestricted, and so is a singlet where that was found to lower it. The main method is ωB97M-V, whose VV10 term is added after convergence, and B2GP-PLYP is a double hybrid. Each species has the spin that is lowest in ωB97M-V, unless all three other functionals put another lower. PBE0, and r²SCAN more so, tend to spread a hole or an extra electron too widely, which makes such ions too stable. An anion counts only if it holds its electron, in ωB97M-V and at its own structure, since the energy of one that doesn't depends on the basis.", "CCSD(T)": "On BHandHLYP's determinant of the same state, in x2c-QZVPPall with diffuse s to f functions (on H, x2c-TZVPPall with diffuse s and p). The empty orbitals are cut to the natural ones with fillings over about 10⁻⁴, and MP2 adds the rest. The valence is correlated, with the outer core of groups 1 to 12 and the filled d shell of groups 13 and 14. It isn't extrapolated to a complete basis.", "shared_terms": "Every method's value includes the same spin–orbit shift, from two-component X2C with Boettger's screening, in a split-valence basis, with 30% exact and 70% non-collinear Slater exchange, whose spin part is scaled where a transition metal's spin would otherwise change. In tests that scaling itself lowered a state by up to 0.14 eV (2% of an ionisation energy), and which states had it isn't recorded. The shift can also miss much of a degenerate level's lowering, which matters most in small radicals of heavy metals. Adiabatic values and thresholds are for 0 K, with the same unscaled zero-point energies. Vertical ones have none. An affinity is positive where the anion lies below the neutral.", "neutrals_whose_search_was_refined_in_PBE0-D3(BJ)_in_dft": ["ZrCpH3", "ZrH3", "Cp", "ZrCpH2"]}, "checks_against_measurements": ["On 24 measured vertical ionisation energies of transition metals' compounds (d⁰ and d¹⁰ halides and oxides, metallocenes and two carbonyls), ωB97M-V is off by a mean of 0.22 eV (2.3%), which passes the limit of 5% that was set beforehand, as do its trends. It had no case like this one, so this counts as unchecked.", "On 23 measured adiabatic ionisation energies of transition metals' compounds (small oxides, carbonyls, Cp compounds and three monofluorides), ωB97M-V is off by a mean of 0.22 eV (2.9%), which passes the limit of 5% that was set beforehand, as do its trends. It had no case like this one, so this counts as unchecked.", "On 36 measured adiabatic electron affinities of transition metals' compounds (mostly oxides and carbonyls, with only two halides), ωB97M-V is off by a mean of 0.20 eV (9.8%), which passes the limit of 12% that was set beforehand, as do its trends. It had no case like this one, so this counts as unchecked.", "On 14 measured vertical detachment energies (two thirds of them of metal halides' closed-shell anions), ωB97M-V is off by a mean of 0.13 eV (2.7%), but that is too few to judge. It gave no value for 1 more. Its mean signed error is -2.0%, and its largest is 0.22 eV. Its differences between related molecules are 17% off, and 5 of the 5 that are clearly not zero have the right sign. The other methods' mean errors are PBE0-D3(BJ) 11.1% on 14, r²SCAN-D4 15.0% on 14, B2GP-PLYP-D3(BJ) 5.4% on 14, CCSD(T) 1.2% on 14.", "On 16 measured thresholds of dissociative ionisation (of halomethanes, three hydrides and three carbonyls), ωB97M-V is off by a mean of 0.25 eV (2.1%), which passes the limit of 3% that was set beforehand, as do its trends. It had no case like this one, so this counts as unchecked.", "Vertical affinities and the other thresholds have no check of their own."], "check_of_the_search": "120 of these molecules, of up to 25 atoms, were drawn at random and calculated again from other starts, with twice the search. Of 63 main-group ones, 59 kept their ionisation energies and adiabatic affinity within 0.05 eV (about 0.5% of an ionisation energy), and in 1 a value changed by over 0.2 eV or only one search found the ion. Of 57 with a transition metal, 54 kept their ionisation energies and adiabatic affinity within 0.05 eV (about 0.5% of an ionisation energy), and in none a value changed by over 0.2 eV or only one search found the ion.", "check_in_a_second_code": "Psi4 1.11 repeated ωB97M-V's single points for 56 small molecules drawn at random, from its own first guess and with no search for the electronic state. Of 99 adiabatic ionisation energies and affinities, 88 agree within 0.02 eV (about 0.2% of an ionisation energy, or 1% of an affinity), and 9 differ by over 0.1 eV. In 8 of those Psi4's total energies are the higher, as they would be if it stopped in a higher state. The median difference is 0.3 meV. ", "doubts": ["Some of these results are doubtful; see the notes after them."], "ionisation": {"vertical_ionisation_energy": {"eV": {"ωB97M-V": 9.7, "PBE0-D3(BJ)": 9.45, "r²SCAN-D4": 9.25, "B2GP-PLYP-D3(BJ)": 9.74, "CCSD(T)": 9.76}, "agreement": "They agree on its sign, and span 0.51 eV (5% of ωB97M-V's).", "of_which_eV": {"spin–orbit": -0.02}}, "adiabatic_ionisation_energy": {"the_ion_is": "rearranged", "eV": {"ωB97M-V": 7.26, "PBE0-D3(BJ)": 7.06, "r²SCAN-D4": 7.1, "B2GP-PLYP-D3(BJ)": 7.21, "CCSD(T)": 7.29}, "agreement": "They agree on its sign, and span 0.23 eV (3% of ωB97M-V's).", "of_which_eV": {"zero-point": 0.11, "spin–orbit": 0.0}}, "the_ion's_relaxation_from_the_neutral's_structure_in_ωB97M-V_eV": -2.58, "the_orbital_that_is_emptied_in_ωB97M-V": {"percent_on": {"C 2p": 84, "Zr 4d": 12}, "rms_radius_Å": 1.7, "without_that_electron_it_is_a": "doublet"}, "notes": ["ZrCpH3⁺ has 1 new H–H contact at a bonding distance (0.80 Å).", "A spectrum is unlikely to show the adiabatic value, since that form is so unlike the neutral, and a barrier may lie between them."]}, "attachment": {"vertical_electron_affinity": {"eV": {"ωB97M-V": 0.26, "PBE0-D3(BJ)": 0.28, "r²SCAN-D4": 0.33, "B2GP-PLYP-D3(BJ)": 0.21, "CCSD(T)": 0.29}, "agreement": "They agree on its sign, and span 0.12 eV (46% of ωB97M-V's).", "of_which_eV": {"spin–orbit": 0.01}}, "adiabatic_electron_affinity": {"eV": {"ωB97M-V": 0.67, "PBE0-D3(BJ)": 0.66, "r²SCAN-D4": 0.7, "B2GP-PLYP-D3(BJ)": 0.57, "CCSD(T)": 0.66}, "agreement": "They agree on its sign, and span 0.13 eV (19% of ωB97M-V's).", "of_which_eV": {"zero-point": 0.12, "spin–orbit": 0.0}}, "anion's_vertical_detachment_energy": {"eV": {"ωB97M-V": 0.92, "PBE0-D3(BJ)": 0.93, "r²SCAN-D4": 0.97, "B2GP-PLYP-D3(BJ)": 0.82, "CCSD(T)": 0.88}, "agreement": "They agree on its sign, and span 0.15 eV (16% of ωB97M-V's).", "of_which_eV": {"spin–orbit": 0.0}}, "the_ion's_relaxation_from_the_neutral's_structure_in_ωB97M-V_eV": -0.29, "the_extra_electron's_orbital_in_the_relaxed_anion_in_ωB97M-V": {"percent_on": {"Zr 4d": 81, "C 2p": 15}, "rms_radius_Å": 1.8, "without_that_electron_it_is_a": "singlet"}}, "breaking": {"a_threshold_is": "The least energy that an electron has to bring, for two parts at rest in their lowest forms. An ion can appear later than that, since no barrier or rate of breaking is calculated, and attachment happens only at the molecule's resonances, which aren't calculated either. A negative threshold means that the step gives out energy. To break a bond into neutrals or an ion pair, an electron usually has to excite the molecule first, which can take several eV more than the energy given. Only the breaks that are listed were calculated, and another, such as one within a ligand or the loss of H2 or HX, may need less.", "breaks": [{"parts": [{"species": "ZrH3", "name": "zirconium trihydride", "spins": {"ZrH3": "doublet", "ZrH3⁺": "singlet", "ZrH3⁻": "triplet"}, "in_ωB97M-V_eV": {"adiabatic ionisation energy": 7.41, "adiabatic electron affinity": 0.72}}, {"species": "Cp", "name": "cyclopentadienyl radical", "spins": {"Cp": "doublet", "Cp⁺": "triplet", "Cp⁻": "singlet"}, "in_ωB97M-V_eV": {"adiabatic ionisation energy": 8.32, "adiabatic electron affinity": 1.78}}], "thresholds": [{"bond dissociation energy at 0 K": "ZrCpH3 → ZrH3 + Cp", "eV": {"ωB97M-V": 4.68, "PBE0-D3(BJ)": 4.62, "r²SCAN-D4": 4.51, "B2GP-PLYP-D3(BJ)": 4.86, "CCSD(T)": 4.82}, "agreement": "They agree on its sign, and span 0.35 eV (7% of ωB97M-V's).", "of_which_eV": {"zero-point": -0.26, "spin–orbit": 0.0}}, {"dissociative ionisation": "e⁻ + ZrCpH3 → ZrH3⁺ + Cp + 2 e⁻", "eV": {"ωB97M-V": 12.09, "PBE0-D3(BJ)": 12.08, "r²SCAN-D4": 12.02, "B2GP-PLYP-D3(BJ)": 12.29, "CCSD(T)": 12.24}, "agreement": "They agree on its sign, and span 0.27 eV (2% of ωB97M-V's).", "of_which_eV": {"zero-point": -0.22, "spin–orbit": 0.0}, "dissociation_energy_of_ZrCpH3⁺_into_these_in_ωB97M-V_eV": 4.83}, {"dissociative ionisation": "e⁻ + ZrCpH3 → ZrH3 + Cp⁺ + 2 e⁻", "eV": {"ωB97M-V": 13.0, "PBE0-D3(BJ)": 12.87, "r²SCAN-D4": 12.7, "B2GP-PLYP-D3(BJ)": 13.04, "CCSD(T)": 13.21}, "agreement": "They agree on its sign, and span 0.51 eV (4% of ωB97M-V's).", "of_which_eV": {"zero-point": -0.18, "spin–orbit": 0.0}, "dissociation_energy_of_ZrCpH3⁺_into_these_in_ωB97M-V_eV": 5.74}, {"dissociative attachment": "e⁻ + ZrCpH3 → ZrH3⁻ + Cp", "eV": {"ωB97M-V": 3.96, "PBE0-D3(BJ)": 3.84, "r²SCAN-D4": 3.68, "B2GP-PLYP-D3(BJ)": 4.23, "CCSD(T)": 4.11}, "agreement": "They agree on its sign, and span 0.55 eV (14% of ωB97M-V's).", "of_which_eV": {"zero-point": -0.35, "spin–orbit": 0.0}, "dissociation_energy_of_ZrCpH3⁻_into_these_in_ωB97M-V_eV": 4.63}, {"dissociative attachment": "e⁻ + ZrCpH3 → ZrH3 + Cp⁻", "eV": {"ωB97M-V": 2.9, "PBE0-D3(BJ)": 2.89, "r²SCAN-D4": 2.82, "B2GP-PLYP-D3(BJ)": 3.02, "CCSD(T)": 3.01}, "agreement": "They agree on its sign, and span 0.20 eV (7% of ωB97M-V's).", "of_which_eV": {"zero-point": -0.26, "spin–orbit": 0.0}, "dissociation_energy_of_ZrCpH3⁻_into_these_in_ωB97M-V_eV": 3.57}, {"ion pair": "e⁻ + ZrCpH3 → ZrH3⁺ + Cp⁻ + e⁻", "eV": {"ωB97M-V": 10.31, "PBE0-D3(BJ)": 10.35, "r²SCAN-D4": 10.33, "B2GP-PLYP-D3(BJ)": 10.46, "CCSD(T)": 10.43}, "agreement": "They agree on its sign, and span 0.15 eV (1% of ωB97M-V's).", "of_which_eV": {"zero-point": -0.21, "spin–orbit": 0.0}}]}, {"parts": [{"species": "ZrCpH2", "name": "(cyclopentadienyl)dihydridozirconium", "spins": {"ZrCpH2": "doublet", "ZrCpH2⁺": "singlet", "ZrCpH2⁻": "triplet"}, "in_ωB97M-V_eV": {"adiabatic ionisation energy": 6.3, "adiabatic electron affinity": 0.65}}, {"species": "H", "name": "hydrogen atom", "spins": {"H": "doublet", "H⁺": "singlet", "H⁻": "singlet"}, "in_ωB97M-V_eV": {"adiabatic ionisation energy": 13.45, "adiabatic electron affinity": 0.76}}], "thresholds": [{"bond dissociation energy at 0 K": "ZrCpH3 → ZrCpH2 + H", "eV": {"ωB97M-V": 3.09, "PBE0-D3(BJ)": 2.97, "r²SCAN-D4": 3.02, "B2GP-PLYP-D3(BJ)": 3.04, "CCSD(T)": 3.11}, "agreement": "They agree on its sign, and span 0.14 eV (5% of ωB97M-V's).", "of_which_eV": {"zero-point": -0.22, "spin–orbit": 0.0}}, {"dissociative ionisation": "e⁻ + ZrCpH3 → ZrCpH2⁺ + H + 2 e⁻", "eV": {"ωB97M-V": 9.39, "PBE0-D3(BJ)": 9.2, "r²SCAN-D4": 9.3, "B2GP-PLYP-D3(BJ)": 9.3, "CCSD(T)": 9.42}, "agreement": "They agree on its sign, and span 0.22 eV (2% of ωB97M-V's).", "of_which_eV": {"zero-point": -0.12, "spin–orbit": 0.0}, "dissociation_energy_of_ZrCpH3⁺_into_these_in_ωB97M-V_eV": 2.14}, {"dissociative ionisation": "e⁻ + ZrCpH3 → ZrCpH2 + H⁺ + 2 e⁻", "eV": {"ωB97M-V": 16.54, "PBE0-D3(BJ)": 16.61, "r²SCAN-D4": 16.63, "B2GP-PLYP-D3(BJ)": 16.62, "CCSD(T)": 16.71}, "agreement": "They agree on its sign, and span 0.17 eV (1% of ωB97M-V's).", "of_which_eV": {"zero-point": -0.22, "spin–orbit": 0.0}, "dissociation_energy_of_ZrCpH3⁺_into_these_in_ωB97M-V_eV": 9.29}, {"dissociative attachment": "e⁻ + ZrCpH3 → ZrCpH2⁻ + H", "eV": {"ωB97M-V": 2.44, "PBE0-D3(BJ)": 2.25, "r²SCAN-D4": 2.25, "B2GP-PLYP-D3(BJ)": 2.44, "CCSD(T)": 2.42}, "agreement": "They agree on its sign, and span 0.19 eV (8% of ωB97M-V's).", "of_which_eV": {"zero-point": -0.31, "spin–orbit": 0.0}, "dissociation_energy_of_ZrCpH3⁻_into_these_in_ωB97M-V_eV": 3.11}, {"dissociative attachment": "e⁻ + ZrCpH3 → ZrCpH2 + H⁻", "eV": {"ωB97M-V": 2.33, "PBE0-D3(BJ)": 2.39, "r²SCAN-D4": 2.34, "B2GP-PLYP-D3(BJ)": 2.53, "CCSD(T)": 2.39}, "agreement": "They agree on its sign, and span 0.20 eV (9% of ωB97M-V's).", "of_which_eV": {"zero-point": -0.22, "spin–orbit": 0.0}, "dissociation_energy_of_ZrCpH3⁻_into_these_in_ωB97M-V_eV": 3.0}, {"ion pair": "e⁻ + ZrCpH3 → ZrCpH2⁺ + H⁻ + e⁻", "eV": {"ωB97M-V": 8.63, "PBE0-D3(BJ)": 8.62, "r²SCAN-D4": 8.62, "B2GP-PLYP-D3(BJ)": 8.8, "CCSD(T)": 8.7}, "agreement": "They agree on its sign, and span 0.18 eV (2% of ωB97M-V's).", "of_which_eV": {"zero-point": -0.12, "spin–orbit": 0.0}}]}], "notes": ["In ωB97M-V the lowest dissociative ionisation here is e⁻ + ZrCpH3 → ZrCpH2⁺ + H + 2 e⁻, at 9.39 eV. It's the lowest in the other methods too.", "In ωB97M-V the lowest dissociative attachment here is e⁻ + ZrCpH3 → ZrCpH2 + H⁻, at 2.33 eV. Another is lower in PBE0-D3(BJ), r²SCAN-D4 and B2GP-PLYP-D3(BJ)."]}, "structures": [{"species": "ZrCpH3", "spin": "singlet", "in_ωB97X-D3(BJ)": {"parts": [{"part": "Zr", "count": 1, "Hirshfeld_charge_e": 0.53}, {"part": "Cp", "count": 1, "distances_Å": {"Zr–C": [2.468, 2.468, 2.473, 2.473, 2.48]}, "Hirshfeld_charge_e": 0.06}, {"part": "H", "count": 3, "distances_Å": {"Zr–H": 1.867}, "Hirshfeld_charge_e": -0.2}], "angles_degrees": {"Cp–Zr–H": [106, 107], "H–Zr–H": [111, 112]}, "zero_point_energy_eV": 2.796, "atoms_Å": "Zr 0.000 0.000 0.000; C -2.432 -0.251 -0.369; C -1.910 -1.554 -0.163; C -1.443 -1.641 1.173; C -1.660 -0.380 1.786; C -2.278 0.476 0.839; H -2.855 0.125 -1.300; H -1.853 -2.342 -0.915; H -0.987 -2.512 1.640; H -1.376 -0.103 2.803; H -2.562 1.514 1.008; H 0.279 1.686 0.752; H -0.048 0.089 -1.864; H 1.229 -1.263 0.613"}}, {"species": "ZrCpH3⁺", "spin": "doublet", "⟨S²⟩_in_ωB97M-V": 0.75, "starts_relaxed": {"by the learned potential": 24, "by DFT": 3}, "in_ωB97X-D3(BJ)": {"parts": [{"part": "Zr", "count": 1, "Hirshfeld_charge_e": 0.78, "Hirshfeld_spin": 0.79}, {"part": "Cp", "count": 1, "distances_Å": {"Zr–C": [2.379, 2.388, 2.4, 2.414, 2.436]}, "Hirshfeld_charge_e": 0.25, "Hirshfeld_spin": 0.11}, {"part": "H", "count": 1, "distances_Å": {"Zr–H": 2.088}, "Hirshfeld_charge_e": 0.07, "Hirshfeld_spin": 0.04}, {"part": "H", "count": 1, "distances_Å": {"Zr–H": 2.126}, "Hirshfeld_charge_e": 0.06, "Hirshfeld_spin": 0.05}, {"part": "H", "count": 1, "distances_Å": {"Zr–H": 1.814}, "Hirshfeld_charge_e": -0.15, "Hirshfeld_spin": 0.02}], "angles_degrees": {"Cp–Zr–H": [102, 104, 105], "H–Zr–H": [22, 65, 86]}, "zero_point_energy_eV": 2.907, "atoms_Å": "Zr 0.000 0.000 0.000; C -2.371 0.246 -0.131; C -2.090 -1.127 0.136; C -1.501 -1.208 1.431; C -1.425 0.101 1.973; C -1.955 0.997 1.007; H -2.862 0.643 -1.021; H -2.315 -1.968 -0.523; H -1.161 -2.120 1.927; H -1.031 0.371 2.951; H -2.041 2.078 1.126; H 0.365 2.056 0.035; H 0.055 2.007 -0.702; H 1.008 0.584 1.390"}}, {"species": "ZrCpH3⁻", "spin": "doublet", "⟨S²⟩_in_ωB97M-V": 0.75, "starts_relaxed": {"by the learned potential": 24, "by DFT": 2}, "in_ωB97X-D3(BJ)": {"parts": [{"part": "Zr", "count": 1, "Hirshfeld_charge_e": 0.16, "Hirshfeld_spin": 0.72}, {"part": "Cp", "count": 1, "distances_Å": {"Zr–C": [2.414, 2.461, 2.461, 2.583, 2.584]}, "Hirshfeld_charge_e": -0.39, "Hirshfeld_spin": 0.22}, {"part": "H", "count": 2, "distances_Å": {"Zr–H": 1.926}, "Hirshfeld_charge_e": -0.25, "Hirshfeld_spin": 0.02}, {"part": "H", "count": 1, "distances_Å": {"Zr–H": 1.98}, "Hirshfeld_charge_e": -0.28, "Hirshfeld_spin": 0.01}], "angles_degrees": {"Cp–Zr–H": [105, 136], "H–Zr–H": [101, 107]}, "zero_point_energy_eV": 2.674, "atoms_Å": "Zr 0.000 0.000 0.000; C -2.541 -0.064 -0.463; C -2.022 -1.376 -0.266; C -1.565 -1.482 1.086; C -1.773 -0.204 1.694; C -2.388 0.654 0.737; H -2.923 0.332 -1.404; H -1.986 -2.163 -1.021; H -1.178 -2.378 1.572; H -1.512 0.072 2.717; H -2.629 1.706 0.890; H 0.291 1.761 0.723; H -0.046 0.184 -1.917; H 1.779 -0.827 0.270"}}], "notes_on_the_results": {"doubts": ["The singlet of ZrH3⁻ lies too close to its triplet to be sure of its spin."]}, "run_times": ["ωB97X-D3(BJ) relaxations of a neutral species, with its vibrations, and its single points in four functionals and with spin–orbit coupling, and its ions at that structure, its Hartree–Fock orbitals and its dipole in small fields, in PySCF, 2 runs (13 to 14 atoms): 755 to 901 s each on 8 vCPUs (AMD EPYC, Intel Xeon).", "CCSD(T) in a quadruple-zeta basis, in PySCF, 12 runs (13 to 14 atoms): 261 to 6,870 s each on 16 vCPUs (AMD EPYC, Intel Xeon).", "search over the ions' shapes, conformers and spins, with the learned potential OrbMol-v2, 4 runs (4 to 14 atoms): 20 to 77 s each on 4 vCPUs (AMD EPYC, Intel Xeon).", "ωB97X-D3(BJ) relaxations of a cation, with its vibrations, and its single points in four functionals and with spin–orbit coupling, in PySCF, 2 runs (13 to 14 atoms): 387 to 666 s each on 8 vCPUs (AMD EPYC, Intel Xeon).", "ωB97X-D3(BJ) relaxations of an anion, with its vibrations, and its single points in four functionals and with spin–orbit coupling, in PySCF, 2 runs (13 to 14 atoms): 664 to 925 s each on 8 vCPUs (AMD EPYC, Intel Xeon).", "ωB97X-D3(BJ) relaxations of a neutral species, with its vibrations, and its single points in four functionals and with spin–orbit coupling, and its ions at that structure, its Hartree–Fock orbitals and its dipole in small fields, in PySCF, 3 runs (1 to 10 atoms): 6 to 519 s each on 4 vCPUs (AMD EPYC).", "CCSD(T) in a quadruple-zeta basis, in PySCF, 6 runs (1 to 4 atoms): 4 to 58 s each on 4 vCPUs (AMD EPYC, Intel Xeon).", "ωB97X-D3(BJ) relaxations of a cation, with its vibrations, and its single points in four functionals and with spin–orbit coupling, in PySCF, 3 runs (1 to 10 atoms): 4 to 537 s each on 4 vCPUs (AMD EPYC).", "ωB97X-D3(BJ) relaxations of an anion, with its vibrations, and its single points in four functionals and with spin–orbit coupling, in PySCF, 3 runs (1 to 10 atoms): 4 to 441 s each on 4 vCPUs (AMD EPYC).", "CCSD(T) in a quadruple-zeta basis, in PySCF, 3 runs (10 atoms): 145 to 487 s each on 8 vCPUs (AMD EPYC, Intel Xeon)."]}